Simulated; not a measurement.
{"formula": "Nd2Ru2O7", "space_group": "Fd-3m", "property": "relaxed structure and formation energy", "method": {"name": "r²SCAN", "program": "our DFT code", "known_error": "On compounds of trivalent lanthanides with 4f in the core in our tests, it missed measured volumes by 1.5% and five formation enthalpies by 0.1 eV per atom on average. Its competing phases and elements may have used any of our builds. Put on one zero, their energies agreed within 0.13 meV per atom in nine of ten, but about one magnetic run in fifty ended in another state."}, "notes": ["A learned potential took the relaxation's first steps, and DFT finished it. No distortion of lower symmetry was looked for, except any that an order of spins or orbitals brings, so the crystal may be unstable against one.", "The hull is built from a list of measured and predicted phases of these elements, in the same method. Most of those were relaxed by a learned potential and then loosely by DFT, which in a few left the potential's cell as it was.", "A label such as O1 counts that element's sites, in the structure's order.", "The formation energy is relative to double hcp Nd, hcp Ru and O₂ molecules.", "Our list of phases has no other structure of this formula, so none was compared.", "Nd is calculated as trivalent, with its 4f electrons held in the core, so their moment and levels are left out. Its PAW file is pslibrary's, regenerated with an added f projector that was set by agreement with VASP.", "Holding 4f in the core leaves false steps in formation energy from one lanthanide to the next. In our tests against measurement, and relative to La₂O₃, the sesquioxides in plain r²SCAN are bound too weakly by 0.4 eV for each Pr, 0.25 for Nd and 0.1 for Sm, and too strongly by up to 0.1 for Tb to Er and 0.2 for Tm. Gd's and Lu's, with 4f in the valence, are 0.15 and 0.2 too weak on that scale. The steps are smaller in alloys. The energy above the hull mostly cancels these steps. A frozen 4f shell overstates the lanthanides' contraction. In our r²SCAN tests against measured cells, insulators' volumes were typically 2% too large with Pr or Nd and 1 to 2% too small with Dy to Tm, against 0.5% too large with Y, La or Lu.", "Its gap is called direct or indirect in the zone of the magnetic cell, which is twice as large as the crystal's primitive cell and folds its bands.", "The calculation leaves out spin–orbit coupling, which is strong on Ru, and can change or remove the moments, and with them the order and any gap.", "r²SCAN can choose the wrong magnetic order, or give one to a crystal that really has none."], "caution": "Some of these results are doubtful; see the notes after them.", "structure": {"origin_choice": 2, "cell": {"a": 10.381}, "sites": [["Nd", "16c", 0, 0, 0], ["Ru", "16d", 0.5, 0.5, 0.5], ["O", "8a", 0.125, 0.125, 0.125], ["O", "48f", 0.4193, 0.125, 0.125]], "relaxed_in": "r²SCAN", "before_relaxation": {"source": "a calculated one from the Materials Project", "space_group": "Fd-3m", "origin_choice": 2, "cell": {"a": 10.38}, "sites": [["Nd", "16c", 0, 0, 0], ["Ru", "16d", 0.5, 0.5, 0.5], ["O", "8a", 0.125, 0.125, 0.125], ["O", "48f", 0.4191, 0.125, 0.125]]}}, "values": {"formation_energy_eV_per_atom": -2.347, "energy_above_hull_meV_per_atom": 3, "band_gap_eV": 0.13, "gap_is_direct": false, "least_direct_gap_eV": 0.26, "density_g_per_cm3": 7.16, "volume_Å3_per_atom": 12.71, "magnetic_order_without_4f_moments": "antiferromagnetic", "kind_of_order_is_decided_in_this_method": false, "net_moment_without_4f_moments_μB_per_formula_unit": 0.0, "dimensions_of_bonding": 3, "is_polar": false, "nearest_neighbours_Å": {"Ru–O": 2.02, "Nd–O": 2.25}, "neighbours": {"Nd": "8 O (2 at 2.25 and 6 at 2.54 Å, the nearest two 180° apart)", "Ru": "6 O at 2.02 Å [RuO₆ octahedron, angles 83 to 97°]", "O1": "4 Nd at 2.25 Å", "O2": "2 Ru at 2.02 Å (131° apart) and 2 Nd at 2.54 Å"}, "shortest_distances_of_other_pairs_Å": {"Nd–Nd": 3.67, "Nd–Ru": 3.67, "Ru–Ru": 3.67}, "lowest_mixture_of_other_formulas": [{"formula": "Nd5Ru2O12", "space_group": "C2/m", "share_of_atoms": 0.691, "formation_energy_eV_per_atom": -2.882, "structure_is_by_analogy": true}, {"formula": "RuO2", "space_group": "P4_2/mnm", "share_of_atoms": 0.3, "formation_energy_eV_per_atom": -1.193, "structure_is_from": "the Materials Project"}, {"formula": "Ru", "share_of_atoms": 0.009}], "energy_above_that_mixture_meV_per_atom": 3}, "measured": ["The measured magnetic order of its Ru atoms is antiferromagnetic, at 0.4 K, by neutron diffraction, on a polycrystal (Ku et al., arXiv:1803.07363, 2018).", "The measured magnetic order of its Nd atoms is antiferromagnetic, with the Nd moments all-in/all-out, at 0.4 K, by neutron diffraction, on a powder (Ku et al., arXiv:1803.07363, 2018). The calculation holds the 4f electrons of Nd in the core, and so leaves out their moments.", "The measured ordered moment of its Nd atoms is 1.54 μB, at 0.4 K, by neutron diffraction, on a powder (Ku et al., arXiv:1803.07363, 2018). The calculation holds the 4f electrons of Nd in the core, and so leaves out their moments.", "The measured Néel temperature of its Ru atoms is 146 K, by magnetic susceptibility, on a polycrystal (Ku et al., arXiv:1803.07363, 2018).", "A real order can be non-collinear, or repeat over a longer distance than any of the few arrangements that are calculated."], "notes_on_the_results": {"notes": ["Through its 8 O, Nd shares edges with 6 Nd and 6 Ru. Through its 6 O, Ru shares edges with 6 Nd, and corners with 6 Ru (Ru–O–Ru 131°).", "The relaxed crystal is itself among the listed phases, one from the Materials Project, and the Materials Project or the COD lists a sample in its space group.", "The magnetic order is undecided, since the states that were compared may fill their orbitals differently.", "In its magnetic order, a distortion shifts atoms by up to 0.02 Å, which is averaged out in the structure that is given.", "Without a U, the gap in r²SCAN of a compound with moments on an open d shell can be several times too narrow."]}, "run_times": {"relaxation_and_ground_state": ["The learned potential PET-OMat, first guess at the structure, which DFT may not use (22 atoms): 12 s on 4 vCPUs (AMD EPYC).", "Our DFT code, r²SCAN single point, 11 runs (22 atoms): from 13 s (4×4×4 k-mesh, spin-polarised) to 31 s (5×5×5 k-mesh, spin-polarised, light settings) on 4 vCPUs (AMD EPYC), summing to 4.2 min.", "Our DFT code, r²SCAN single point, 10 runs (spin-polarised): from 7 s (22 atoms, 4×4×4 k-mesh, light settings) to 40 s (44 atoms, 64 k-points, light settings) on 16 vCPUs (AMD EPYC), summing to 3.8 min.", "Our DFT code, r²SCAN relaxation, 7 runs (spin-polarised): from 12 s (22 atoms, 5×5×5 k-mesh, 5 steps) to 5.0 min (44 atoms, 72 k-points, 6 steps) on 16 vCPUs (AMD EPYC), summing to 8.0 min.", "Our DFT code, r²SCAN single point with band energies, 2 runs (44 atoms, 72 k-points, spin-polarised): 51 s (bands at 8 k-points) and 1.7 min (bands at 48 k-points) on 16 vCPUs (AMD EPYC).", "Together these used 4.1 vCPU-hours."]}}